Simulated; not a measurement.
{"property": "migration barrier of a dopant or an impurity", "host": "TiSi2", "host_structure": "C54", "guest": "Ta", "defect": "Ta on a site of Ti, paired with a vacancy of Ti", "definition": "The highest point of the lowest path that was found on which the guest can travel without end in at least one direction, counted from the defect's lowest form (a form is a relaxed local minimum). As for diffusion in equilibrium, the path needn't pass through that form, though a guest that starts there has to get out of it first. Only paths on which the vacancy stays within 4.9 Å of the guest's site count, so the path has any way that the vacancy needs round the guest as well as their exchange. At most one host atom may be on a site of another element, and it has to stay near the guest. It leaves out the energy to form the vacancy.", "method": "Plane-wave PAW DFT in our DFT code, on the host's r²SCAN lattice, with the supercell fixed and all atoms free. Forms were relaxed from many starts and joined by climbing-image elastic bands, in r²SCAN at 420 eV, in 96 sites with 2×2×2 k-points. In all it took 34 relaxations and 48 bands in r²SCAN. r²SCAN's barrier is from single points on the deciding structures, at 520 eV with 4×4×4 k-points. It has no spin polarisation. There is no zero-point, thermal, spin–orbit or added dispersion term.", "known_errors": "r²SCAN missed 10 measured activation energies of solutes in Cu and Al by 0.23 eV on average (at worst 0.56 too low). No other host was checked. The search can miss a lower form or path. A second one, with other random starts and twice the effort, moved 3 of 97 barriers by over 0.1 eV. VASP, on the same structures, came within 0.02 eV of 18 r²SCAN barriers of closed-shell defects in hosts with a gap, on average, and 0.11 at worst.", "migration_barrier_eV": {"r2SCAN": 4.96}, "r2SCAN_barrier_is_for_travel": "in all three dimensions", "highest_hop_in_which_the_guest_moves": {"top_over_the_lowest_form_eV": {"r2SCAN": 4.96}, "top_over_its_own_lower_end_in_r2SCAN_as_relaxed_eV": 4.86}, "directions": {"about": "These are r²SCAN's as relaxed, and those by extent count from form A. Directions and planes are in the conventional cell, and stand for their equivalents, which together may span more dimensions than one path does. All but the lowest had a lighter search, and so are upper bounds.", "r2SCAN_barriers_by_extent_of_travel_eV": {"in all three dimensions": 4.92}}, "path": {"about": "Structures and energies here are r²SCAN's as relaxed, before the final single points, and energies count from form A. A letter stands for all of a form's copies by symmetry, and a hop may be taken either way. Up to five of the lowest forms are listed, with those on the path. Other atoms than those named may lie well off their sites.", "forms": {"A": {"r2SCAN_energy_eV": 0.0, "is": "Ta on a site of Ti, with a site of Ti empty 4.9 Å from its own. Nearest to the guest are 10 Si at 2.57 to 2.79 Å and 4 Ti at 3.16 to 3.20 Å."}, "B": {"r2SCAN_energy_eV": 0.04, "is": "Ta on a site of Ti, with a site of Ti empty 4.8 Å from its own. Nearest to the guest are 10 Si at 2.58 to 2.79 Å and 4 Ti at 3.17 to 3.19 Å."}, "C": {"r2SCAN_energy_eV": 0.05, "is": "Ta on a site of Ti, with a site of Ti empty 4.8 Å from its own. Nearest to the guest are 10 Si at 2.57 to 2.80 Å and 4 Ti at 3.18 to 3.19 Å."}, "D": {"r2SCAN_energy_eV": 0.05, "is": "Ta on a site of Ti, with a site of Ti empty 3.2 Å from its own. Nearest to the guest are 10 Si at 2.56 to 2.77 Å and 3 Ti at 3.16 to 3.19 Å."}, "E": {"r2SCAN_energy_eV": 0.08, "is": "Ta on a site of Ti, with a site of Ti empty 4.7 Å from its own. Nearest to the guest are 10 Si at 2.58 to 2.84 Å and 4 Ti at 3.17 to 3.21 Å."}}, "hops": [{"hop": 1, "between": ["D", "A"], "largest_moves": "Ti by 3.3 Å", "r2SCAN_energies_along_it_eV": [0.05, 0.5, 1.86, 2.92, 3.88, 3.54, 2.56, 1.0, 0.33, 0.0]}, {"hop": 2, "between": ["D", "C"], "largest_moves": "Ti by 3.3 Å", "r2SCAN_energies_along_it_eV": [0.05, 0.52, 1.91, 2.95, 3.91, 3.58, 2.62, 1.05, 0.39, 0.05]}, {"hop": 3, "between": ["E", "C"], "largest_moves": "Ti by 3.3 Å", "r2SCAN_energies_along_it_eV": [0.08, 0.53, 1.9, 3.38, 3.89, 3.54, 2.57, 1.03, 0.39, 0.05]}, {"hop": 4, "between": ["E", "B"], "largest_moves": "Ti by 3.3 Å", "r2SCAN_energies_along_it_eV": [0.08, 0.53, 1.9, 3.39, 3.92, 3.57, 2.6, 1.04, 0.38, 0.04]}, {"hop": 5, "between": ["D", "D"], "largest_moves": "Ta by 3.3 Å", "r2SCAN_energies_along_it_eV": [0.05, 0.85, 2.46, 4.3, 4.92, 4.73, 3.96, 2.55, 0.52, 0.05], "is_the_highest": true}], "a_sequence_of_hops_that_repeats": [1, 2, 3, 4, 4, 3, 2, 5, 1], "at_the_highest_saddle": "Nearest to the guest are 6 Si at 2.40 to 2.85 Å."}, "r2SCAN_as_relaxed_by_sites_in_the_supercell_eV": {"96": 4.92}, "structures": {"about": "The cells are the host's r²SCAN ones. The atoms are those within 4.5 Å of the guest, in Å from it, as r²SCAN relaxed them. The saddle needn't lie beside the lowest form.", "space_group": "Fddd (70)", "conventional_cell_ang": [[4.78, 0.0, 0.0], [0.0, 8.231, 0.0], [0.0, 0.0, 8.519]], "supercell_ang": [[0.0, 8.231, -8.519], [0.0, -8.231, -8.519], [-9.56, 8.231, 0.0]], "lowest_form": ["Ta 0.00 0.00 0.00", "Si -1.22 -0.75 2.13", "Si 1.21 -0.75 -2.15", "Si -1.22 0.74 -2.16", "Si 1.29 0.66 2.21", "Si 2.38 1.33 -0.01", "Si 2.41 -1.34 -0.01", "Si -2.42 1.33 -0.01", "Si -2.42 -1.36 -0.01", "Si 0.00 2.78 -0.01", "Si -0.02 -2.79 -0.02", "Ti -1.18 2.02 2.12", "Ti 1.18 2.04 -2.14", "Ti 1.18 -2.10 2.09", "Ti -1.20 -2.06 -2.14", "Si 1.19 3.38 2.13", "Si 3.49 -0.66 2.19", "Si 1.19 -3.39 -2.14", "Si -1.21 3.39 -2.15", "Si -1.21 -3.41 2.13", "Si 3.58 0.71 -2.14", "Si -3.60 0.71 2.12", "Si -3.60 -0.72 -2.13", "Si -0.01 -1.36 4.23", "Si -0.01 -1.35 -4.27", "Si -0.02 1.34 4.27", "Si 0.00 1.34 -4.28"], "highest_saddle": ["Ta 0.00 0.00 0.00", "Si -1.43 -1.37 1.35", "Si -0.03 1.91 -1.51", "Si -1.36 1.79 1.29", "Si 2.42 -0.35 -0.88", "Si -2.44 -0.46 -0.99", "Si 1.07 -2.39 1.10", "Si 0.03 -0.39 3.22", "Si 1.07 -1.09 -2.88", "Ti -1.21 0.33 -3.06", "Si 1.14 3.04 1.21", "Ti 2.35 2.39 -0.96", "Ti -2.43 2.37 -0.92", "Ti -3.59 0.29 1.19", "Si 1.34 1.55 -3.28", "Si 3.59 -1.05 1.26", "Si -1.13 -2.45 -2.98", "Si 2.34 -3.12 -0.96", "Si -2.42 -3.14 -0.90", "Si 2.29 0.91 3.24", "Si 3.55 1.66 1.18", "Ti -0.04 2.36 3.35", "Si 0.05 4.06 -0.76", "Si -2.44 0.98 3.35", "Ti -1.25 -3.92 1.22", "Ti 2.34 -1.79 3.33"]}, "warnings_in_any_run_including_those_set_aside": {"cutoff_below_recommended": "The cutoff of 420 eV is below the recommended 500 eV.", "neb_electronic_states": "The barrier may be based on energies from two different electronic states.", "neb_end_point": "The first end point is at least 1.755 eV higher than another geometry on the same side of the energy maximum, so the barrier from this end point is underestimated."}, "run_times": ["a stretch of the search, which is many r²SCAN relaxations and elastic bands, in our DFT code, 4 runs (95 atoms): 5,511 to 6,715 s each on 16 vCPUs (AMD EPYC).", "r²SCAN single point, at the higher cutoff and on the finer mesh, in our DFT code, 5 runs (95 atoms): 131 to 207 s each on 16 vCPUs (AMD EPYC)."]}